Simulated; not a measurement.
{"formula": "RbPbSb", "space_group": "P6_3mc", "property": "spin–orbit splittings at the band edges", "method": {"name": "r²SCAN with spin–orbit coupling", "program": "dft", "known_error": "In our tests on 11 semiconductors with no atom heavier than tellurium, r²SCAN's split-off energies were typically 5% under the measured ones (in Carrier and Wei, arXiv:cond-mat/0403409), while its gaps are usually too narrow, and its spin splittings have had only one test against measurement (Sakano et al., arXiv:1205.3005)."}, "notes": ["The bands, and so the gap, were made self-consistent with spin–orbit coupling, with no atom moved.", "Coordinates of k are in the reciprocal axes of the conventional cell.", "The remaining notes are on the crystal's structure and ground state.", "The ground state's two gaps alone don't show whether spin–orbit coupling has inverted the bands.", "Without spin–orbit coupling, the gap in r²SCAN+rVV10 of a compound of Pb, Bi or Po can be far wider than the real one, as it is in PbTe and Bi₂Te₃.", "With spin–orbit coupling a gap in r²SCAN+rVV10 is usually too narrow, unless the bands are inverted, so it needn't be nearer the real one than the gap without."], "caution": "Some of these results are doubtful; see the notes after them.", "values": {"r²SCAN_gap_without_the_coupling_eV": 0.56, "r²SCAN_gap_with_the_coupling_eV": 0.23, "valence_top_at": "near k = (0.04, 0.04, 0)", "conduction_bottom_at": "near k = (0.03, 0.03, 0)", "valence_spin_splitting_meV": 220, "conduction_spin_splitting_meV": 390}, "structure": {"cell": {"a": 4.569, "c": 13.174}, "sites": [["Rb", "2b", "1/3", "2/3", 0], ["Pb", "2a", 0, 0, 0.2063], ["Sb", "2b", "1/3", "2/3", 0.315]], "relaxed_in": "r²SCAN+rVV10", "starting_structure": "a calculated one, made by putting other elements into a structure from the Materials Project or the Crystallography Open Database and relaxing it with the learned potential PET-OMat"}, "ground_state": {"method": "r²SCAN+rVV10", "program": "dft", "energy_above_hull_meV_per_atom": 0, "magnetic_order": "none"}, "notes_on_the_results": {"notes": ["In so narrow a gap the coupling may have inverted the bands, which this calculation doesn't check.", "Without the coupling, neither edge is a threefold level that lies clear of the other bands, so no split-off energy is given.", "Spins at the valence edge: the band's two branches lie 225 meV apart. The edge lies 0.115 Å⁻¹ from Γ, where time reversal makes them meet, and 431 meV higher than the band there. That is more than the splitting, so the edge has been moved by something else, and no linear coefficient describes it.", "Spins at the conduction edge: the next level's spin isn't opposed to the edge's. The edge and the nearest level with an opposed spin lie 395 meV apart. The edge lies 0.086 Å⁻¹ from Γ, where time reversal makes them meet, and 147 meV lower than the band there. At Γ another level lies only 40 meV away, so no one linear coefficient describes it. In the directions that were tried, a step of 0.004 Å⁻¹ parts the two levels nearest the gap as an α of up to 2.44 eV Å would, which doesn't count."]}, "run_times": {"this_property": ["r²SCAN single point, 2 runs (6 atoms): 6 s (50 k-points) and 9 s (192 k-points) on 4 vCPUs (AMD EPYC).", "r²SCAN single point with band energies, 5 runs (6 atoms, 147 k-points): from 7 s (bands at 10 k-points) to 17 s (bands at 58 k-points) on 4 vCPUs (AMD EPYC), summing to 50 s.", "r²SCAN+SOC single point with band energies (6 atoms, 72 k-points, with a search for the band edges over many further k-points): 23 s on 16 vCPUs (AMD EPYC).", "Together these used 10 vCPU-minutes."]}}